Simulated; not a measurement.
{"formula": "MgPd3", "space_group": "Pmmn", "property": "relaxed structure and formation energy", "method": {"name": "r²SCAN", "program": "dft", "known_error": "On alloys and other crystals with few anions or none in our tests, it missed measured formation enthalpies by 0.05 eV per atom and volumes by 1.5% on average. Its competing phases and elements may have used any of our builds. Put on one zero, their energies agreed within 0.13 meV per atom in nine of ten, but about one magnetic run in fifty ended in another state."}, "notes": ["A learned potential took the relaxation's first steps, and DFT finished it. No distortion of lower symmetry was looked for, except any that an order of spins or orbitals brings, so the crystal may be unstable against one.", "The hull is built from a list of measured and predicted phases of these elements, in the same method. Most of those were relaxed by a learned potential and then loosely by DFT, which in a few left the potential's cell as it was.", "In our tests the cohesive energies of 22 transition metals missed by 0.4 eV per atom on average, and a compound carries its elements' errors in proportion.", "The states at the Fermi level are averaged over about 0.1 eV.", "A label such as Pd1 counts that element's sites, in the structure's order.", "The formation energy is relative to hcp Mg and fcc Pd (ferromagnetic in r²SCAN, unlike the real metal; the moments lower that metal by about 10 meV per Pd atom)."], "values": {"formation_energy_eV_per_atom": -0.457, "energy_above_hull_meV_per_atom": 14, "cohesive_energy_eV_per_atom": 3.96, "band_gap_eV": 0.0, "states_at_fermi_level_per_eV_per_atom": 0.6, "unenhanced_sommerfeld_coefficient_mJ_per_K2_per_mol_of_atoms": 1.41, "density_g_per_cm3": 9.34, "volume_Å3_per_atom": 15.27, "magnetic_order": "none", "dimensions_of_bonding": 3, "is_polar": false, "nearest_neighbours_Å": {"Mg–Pd": 2.75, "Pd–Pd": 2.76}, "neighbours": {"Mg": "12 Pd at 2.75 to 2.83 Å [anticuboctahedron]", "Pd1": "8 Pd (6 at 2.76 and 2 at 2.79 Å) and 4 Mg (2 at 2.80 and 2 at 2.83 Å) [anticuboctahedron]", "Pd2": "4 Mg (1 at 2.75 and 3 at 2.78 Å) and 8 Pd at 2.76 to 2.84 Å [anticuboctahedron]"}, "shortest_distances_of_other_pairs_Å": {"Mg–Mg": 3.96}, "lowest_mixture_of_other_formulas": [{"formula": "MgPd4", "space_group": "I4/m", "share_of_atoms": 0.625, "formation_energy_eV_per_atom": -0.387, "structure_is_from": "Alexandria"}, {"formula": "MgPd2", "space_group": "Pnma", "share_of_atoms": 0.375, "formation_energy_eV_per_atom": -0.587, "structure_is_from": "the Materials Project"}], "energy_above_that_mixture_meV_per_atom": 5}, "structure": {"origin_choice": 2, "cell": {"a": 4.535, "b": 5.65, "c": 4.768}, "sites": [["Mg", "2a", 0.25, 0.25, 0.169], ["Pd", "2b", 0.25, 0.75, 0.1757], ["Pd", "4e", 0.25, 0.0012, 0.6725]], "relaxed_in": "r²SCAN", "before_relaxation": {"source": "a calculated one from the Open Quantum Materials Database", "space_group": "Pmmn", "origin_choice": 2, "cell": {"a": 4.569, "b": 5.656, "c": 4.813}, "sites": [["Mg", "2a", 0.25, 0.25, 0.1685], ["Pd", "2b", 0.25, 0.75, 0.1744], ["Pd", "4e", 0.25, 0.0019, 0.6708]]}}, "notes_on_the_results": {"notes": ["The crystal lies 14 meV per atom above another structure of this formula, one from the Materials Project in space group I4/mmm. That structure has a formation energy of −0.471 eV per atom and 15.2 Å³ per atom, and is listed with 8 atoms in its primitive cell. On its own mesh of k-points, that structure's gap is zero in r²SCAN.", "No lower state came from starting with parallel spins."]}, "run_times": {"relaxation_and_ground_state": ["The learned potential PET-MAD, first guess at the structure, which DFT may not use (8 atoms): 13 s on 4 vCPUs (AMD EPYC).", "r²SCAN single point, 5 runs (8 atoms): from 9 s (280 k-points, light settings) to 31 s (756 k-points) on 4 vCPUs (Intel Xeon), summing to 89 s.", "r²SCAN relaxation, 2 runs (8 atoms, 5 steps): 8 s (756 k-points) and 9 s (300 k-points) on 16 vCPUs.", "r²SCAN single point with band energies (8 atoms, 360 k-points, bands at 280 k-points): 9 s on 16 vCPUs (Intel Xeon).", "Together these used 14 vCPU-minutes."]}}